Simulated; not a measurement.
{"formula": "BaPdAl3", "space_group": "I4mm", "property": "electric field gradients and quadrupole couplings", "method": {"name": "r²SCAN", "program": "our DFT code", "known_error": "In our tests on 74 crystals, 83 quadrupole couplings of various elements lay typically 10% from the measured ones, and within 25% four times in five, though small ones can be far off."}, "notes": ["The gradients are for atoms at rest. Vzz is the tensor's principal value of largest size. A coupling is the size of eQVzz/h, for the isotope's tabulated quadrupole moment Q (Stone, IAEA, INDC(NDS)-0833, 2021). A site's number counts its element's sites in the structure's order.", "The gradient at Pd is what is left of large parts that cancel. In our repeats of gradients over 0.3 × 10²¹ V/m² that passed our other checks, our DFT code's and VASP's sizes differed by over a quarter at 3 of 36 sites of Pd and 12 of 55 of Pt."], "caution": "Some of these results are doubtful; see the notes after them.", "structure": {"cell": {"a": 4.456, "c": 11.301}, "sites": [["Ba", "2a", 0, 0, 0], ["Pd", "2a", 0, 0, 0.3677], ["Al", "2a", 0, 0, 0.6091], ["Al", "4b", 0, 0.5, 0.2524]], "relaxed_in": "r²SCAN", "starting_structure": "a calculated one from the Alexandria database"}, "values": {"sites": {"Ba": {"Vzz_1e21_V_per_m2": 5.0, "asymmetry": 0.0, "isotope": "137Ba", "quadrupole_coupling_size_MHz": 28.6, "highest_NQR_line_MHz": 14.3}, "Pd": {"Vzz_1e21_V_per_m2": -2.35, "asymmetry": 0.0, "isotope": "105Pd", "quadrupole_coupling_size_MHz": 37.5, "highest_NQR_line_MHz": 11.3}, "Al1": {"Vzz_1e21_V_per_m2": 0.23, "asymmetry": 0.0, "Vzz_axis": "along c (towards a neighbouring Pd)", "isotope": "27Al", "quadrupole_coupling_size_MHz": 0.828, "highest_NQR_line_MHz": 0.248}, "Al2": {"Vzz_1e21_V_per_m2": -1.1, "asymmetry": 0.81, "Vzz_axis": "along c", "isotope": "27Al", "quadrupole_coupling_size_MHz": 3.91, "highest_NQR_line_MHz": 1.07}}}, "ground_state": {"method": "r²SCAN", "program": "our DFT code", "energy_above_hull_meV_per_atom": 76, "magnetic_order": "none"}, "notes_on_the_results": {"notes": ["At Al1, a coarser mesh of k-points changes the gradient by 11%.", "By Löwdin's projections, Al1's p orbital along the axis of Vzz holds 0.74 electrons, and the two across it 0.72 each on average; Al2's p orbital along the axis of Vzz holds 0.75 electrons, and the two across it 0.65 each on average. These counts move charge from anions to cations, so they compare only between sites with like neighbours, and to about 0.03 electron. In our tests an imbalance of under 0.2 electron followed the gradient poorly.", "At Ba and Pd, a coarser mesh of k-points may change the gradient by up to a quarter, or by 0.04 × 10²¹ V/m² where it is small.", "Where the asymmetry is near 1, Vzz's sign and axis say little."]}, "run_times": {"this_property": ["Our DFT code, r²SCAN single point with electric field gradients (5 atoms, 3,888 k-points): 12 s on 16 vCPUs (AMD EPYC).", "Our DFT code, r²SCAN single point with electric field gradients (5 atoms, 1,600 k-points): 18 s on 4 vCPUs (AMD EPYC).", "Our DFT code, r²SCAN single point (5 atoms, 864 k-points): 18 s on 4 vCPUs (AMD EPYC).", "Together these used 5.6 vCPU-minutes."]}}